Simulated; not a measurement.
{"material": "amorphous SiO₂/largely crystalline HfO₂ with an oxide layer of 50% P and 50% Zr", "family": "dipole layers between amorphous silica and largely crystalline hafnia", "design": {"dopant": "Zr", "codopant": "P", "share": 50}, "added_cations_1e14_per_cm2": {"P": 3.63, "Zr": 3.63}, "method": "Learned potentials made this structure. NEP89 quenched the two films, and PET-MAD relaxed them, and then, with every mass set to 25 u, melted the middle of the stack at 5000 K, held it at 3200 K for 4.5 ps, cooled it to 1400 K in 9 ps and then to 100 K, and relaxed it. r²SCAN at 500 eV (PAW, Γ point, dipole correction) then relaxed it for up to 12 steps, towards 0.12 eV/Å. Atoms tagged 0 stayed where the potentials put them, and those tagged 2 moved as one body. The undoped stacks' and crystalline oxides' values were calculated beforehand in the DFT code, with the same PAW files. A threshold shift is the vacuum step of a blank, which is the same stack with a layer of HfO₂, less this stack's. In trials with P alone, no chain of bonds joined the silica to the hafnia in 3 of 16 cells. The shift of such a cell is that of two separate faces with the oxide between them, and not of a bonded gate stack.", "check_against_measurements": "This method missed its check: for six elements, differences between mean shifts were 0.32 V off, where 0.25 was allowed and predicting no change gives 0.44. That supports a large change's direction, and not its size. The other quantities are unchecked. No measured shift was compared for P. No measured shift was compared for Zr.", "limits": "There is no silicon channel, gate metal or fixed charge, and the layer was put at the interface by hand. The potentials have no explicit long-range electrostatics. PET-MAD's energies favour large dipoles more than r²SCAN's do, so it probably exaggerates differences between layers. The slab's free faces can set its gap. The melt's height is fixed by an assumed volume for each oxide, which the added thickness mostly repeats.", "note": "This is one small glass. Its step scatters from glass to glass by 0.6 to 1.2 V, depending on the layer, so only the mean of many is a prediction. A state's shares are as the DFT code divides it among the atoms, and another division would give other shares.", "zero_of_the_shifts": "The blank only adds HfO₂ to HfO₂, which should shift nothing, yet its vacuum step lies 0.26 ± 0.05 V from that of the stack with no layer, for an unknown cause. So the zero of these shifts is unsure by about that much, and those from the blank were mostly more negative than the measured ones.", "threshold_shift_of_all_cells_V": {"mean": -0.347, "standard_error": 0.082, "cells": 127, "mean_from_the_stack_with_no_layer": -0.082}, "r2SCAN": {"vacuum_step_hafnia_less_silica_eV": -0.206, "slab_gap_eV": 4.307, "highest_filled_state_shares": {"Si": 0.0, "O": 0.96, "Hf": 0.04, "P": 0.0, "Zr": 0.0}, "lowest_empty_state_shares": {"Si": 0.0, "O": 0.38, "Hf": 0.38, "P": 0.0, "Zr": 0.24}, "threshold_shift_V": -1.061, "largest_force_left_eV_per_angstrom": 0.111, "dopants": {"P": {"effective_coordination_number": 3.89, "oxygen_bond_angstrom": 1.529, "share_of_its_oxygens_on_Si": 0.29, "share_of_its_oxygens_on_Hf": 0.29}, "Zr": {"effective_coordination_number": 5.47, "oxygen_bond_angstrom": 2.095, "share_of_its_oxygens_on_Si": 0.13, "share_of_its_oxygens_on_Hf": 0.7}}, "Si_O_Si_bridges": 44, "oxygens_on_one_Si": 8, "O_O_bonds": 0}, "structure_from_the_learned_potentials": {"cell_angstrom": [10.5, 10.5, 30.0], "elements": "Si O Si O O O O O O Si O O Si O O O Si O O O Si O O O Si O O O O O Si O Si Si Si Si Si Si O O O O O Si Si O O O Si O O Si O Si Si O O Si O Si O O O O Si O O O O O Si O O O O Hf O O O O Hf O O Hf O Hf Hf O O O O O Hf O Hf O Hf O Hf Hf Hf O Hf O Hf O Hf O Hf O O Hf O O Hf O Hf O O O O O O Hf Hf Hf Hf O O O O Hf O O O O O O O O O Hf O O O O O O O O P O O O Zr O P Zr Zr O P O Zr O O O O P O O", "tags": "11010110011110111000000011111010111100011100100100101001100110111001000112222112122212121111211211121212221122211211221112111221122222221111221211111111111111111111111111", "positions_angstrom": [[9.6, 4.784, 13.066], [9.546, 3.755, 14.292], [9.562, 9.841, 6.603], [0.671, 5.648, 10.289], [8.583, 8.67, 5.995], [10.073, 3.784, 11.816], [3.554, 1.056, 12.091], [3.155, 3.699, 8.158], [9.185, 4.072, 5.898], [1.855, 5.716, 13.293], [2.075, 0.006, 10.132], [9.321, 7.795, 10.357], [8.277, 7.15, 9.235], [2.905, 9.26, 7.891], [3.569, 8.418, 10.497], [5.647, 3.542, 9.834], [2.477, 9.064, 9.455], [1.441, 1.63, 7.594], [7.373, 2.01, 6.078], [2.531, 6.176, 7.608], [7.741, 3.559, 6.529], [5.068, 5.57, 7.888], [2.299, 7.861, 5.668], [6.284, 1.317, 8.349], [2.059, 0.343, 11.726], [1.354, 3.094, 9.933], [9.554, 6.502, 8.4], [2.415, 5.342, 14.72], [6.79, 10.177, 11.677], [8.574, 0.166, 7.62], [6.333, 9.028, 12.728], [7.752, 3.458, 8.185], [3.331, 8.323, 12.133], [6.815, 2.597, 9.22], [4.834, 4.46, 10.88], [7.276, 1.212, 11.921], [7.122, 0.737, 7.093], [2.515, 6.272, 5.99], [0.587, 4.054, 7.614], [2.206, 9.439, 12.51], [4.159, 3.414, 11.958], [3.721, 5.323, 10.066], [2.121, 0.061, 5.69], [1.067, 1.28, 6.025], [7.108, 6.167, 11.735], [4.037, 5.784, 5.514], [10.129, 0.573, 5.69], [1.257, 8.021, 9.446], [3.575, 5.255, 8.442], [0.416, 9.106, 7.115], [5.682, 5.409, 11.853], [7.108, 8.424, 6.694], [8.183, 5.391, 12.623], [5.492, 5.781, 6.327], [1.964, 9.177, 6.565], [7.024, 7.649, 12.332], [4.741, 8.762, 12.823], [1.657, 3.068, 8.33], [7.347, 8.009, 8.253], [0.925, 4.224, 11.013], [7.357, 6.156, 10.124], [6.373, 9.893, 6.534], [2.732, 6.931, 12.639], [1.984, 4.484, 12.207], [0.077, 6.981, 9.626], [0.985, 2.749, 5.316], [1.237, 5.369, 5.442], [7.548, 1.98, 10.527], [6.233, 7.219, 6.061], [6.572, 4.59, 6.001], [0.334, 4.105, 6.013], [6.934, 9.59, 14.15], [9.435, 6.794, 18.496], [2.35, 8.175, 22.864], [0.587, 3.241, 24.679], [4.099, 7.061, 23.15], [5.844, 5.654, 22.665], [9.98, 9.015, 19.924], [0.586, 0.973, 21.1], [7.603, 0.434, 24.616], [3.883, 9.82, 17.452], [4.095, 3.245, 24.677], [0.593, 0.432, 24.622], [4.093, 1.81, 23.152], [5.182, 8.439, 18.211], [0.599, 7.058, 23.157], [9.004, 3.415, 20.397], [7.591, 3.244, 24.675], [7.71, 1.802, 21.069], [0.519, 4.136, 16.656], [0.625, 6.772, 21.082], [0.583, 6.656, 16.5], [9.341, 4.394, 24.252], [10.03, 0.06, 14.713], [5.784, 0.97, 20.336], [2.337, 0.398, 22.667], [9.175, 0.223, 20.518], [2.63, 8.473, 16.661], [5.682, 8.249, 20.2], [2.341, 4.393, 24.252], [2.439, 0.342, 20.499], [5.843, 2.926, 22.857], [9.322, 7.218, 20.364], [4.091, 5.685, 24.618], [0.589, 1.808, 23.15], [4.105, 8.493, 24.679], [9.425, 5.452, 17.023], [9.231, 4.037, 18.465], [5.844, 4.395, 24.246], [7.598, 8.494, 24.677], [5.849, 8.178, 22.855], [5.964, 6.635, 17.199], [2.337, 9.581, 18.924], [9.342, 5.654, 22.671], [1.958, 5.347, 20.327], [9.482, 1.673, 19.228], [9.352, 9.646, 24.248], [9.352, 8.176, 22.863], [4.263, 5.809, 16.84], [3.102, 0.66, 15.971], [7.143, 9.97, 20.06], [0.604, 8.49, 24.684], [3.729, 4.36, 20.452], [2.266, 5.413, 16.73], [3.772, 2.868, 18.961], [7.594, 1.81, 23.146], [5.852, 9.643, 24.247], [7.711, 4.749, 20.796], [1.985, 6.592, 18.734], [5.846, 0.401, 22.665], [7.59, 5.686, 24.624], [7.599, 7.061, 23.151], [4.095, 0.434, 24.62], [2.34, 2.922, 22.867], [9.347, 0.4, 22.66], [2.335, 5.65, 22.669], [2.064, 1.717, 19.01], [3.893, 1.756, 20.97], [4.408, 6.899, 21.023], [10.163, 9.562, 17.063], [0.593, 5.683, 24.629], [2.35, 9.643, 24.252], [5.735, 3.089, 19.626], [9.341, 2.928, 22.859], [4.096, 2.298, 14.247], [5.896, 1.84, 12.67], [8.479, 1.433, 12.909], [4.662, 0.973, 18.563], [1.647, 2.269, 14.708], [7.056, 8.177, 16.189], [9.636, 0.157, 16.184], [5.544, 10.199, 16.122], [8.012, 0.043, 16.212], [3.295, 3.087, 16.518], [0.468, 2.824, 18.166], [4.477, 9.796, 20.641], [2.95, 2.061, 15.443], [5.708, 5.007, 20.608], [10.248, 1.895, 13.758], [0.456, 3.963, 20.412], [4.405, 2.137, 12.748], [0.87, 1.249, 12.222], [1.096, 8.194, 17.845], [0.21, 5.969, 13.278], [7.468, 7.449, 21.071], [6.139, 6.265, 19.127], [2.214, 4.166, 18.486], [6.843, 9.584, 15.711], [10.025, 1.564, 16.621], [7.526, 5.584, 16.535]]}, "structure_after_r2SCAN": {"cell_angstrom": [10.5, 10.5, 30.0], "elements": "Si O Si O O O O O O Si O O Si O O O Si O O O Si O O O Si O O O O O Si O Si Si Si Si Si Si O O O O O Si Si O O O Si O O Si O Si Si O O Si O Si O O O O Si O O O O O Si O O O O Hf O O O O Hf O O Hf O Hf Hf O O O O O Hf O Hf O Hf O Hf Hf Hf O Hf O Hf O Hf O Hf O O Hf O O Hf O Hf O O O O O O Hf Hf Hf Hf O O O O Hf O O O O O O O O O Hf O O O O O O O O P O O O Zr O P Zr Zr O P O Zr O O O O P O O", "tags": "11010110011110111000000011111010111100011100100100101001100110111001000112222112122212121111211211121212221122211211221112111221122222221111221211111111111111111111111111", "positions_angstrom": [[9.564, 4.779, 12.942], [9.565, 3.688, 14.118], [9.562, 9.841, 6.603], [0.789, 5.654, 10.087], [8.583, 8.67, 5.995], [9.92, 3.958, 11.553], [3.541, 1.116, 11.989], [3.155, 3.699, 8.158], [9.185, 4.072, 5.898], [1.813, 5.674, 13.199], [2.067, 0.033, 10.11], [9.332, 7.715, 10.319], [8.3, 7.1, 9.18], [2.905, 9.26, 7.891], [3.549, 8.404, 10.456], [5.601, 3.498, 9.834], [2.466, 9.094, 9.451], [1.441, 1.63, 7.594], [7.373, 2.01, 6.078], [2.531, 6.176, 7.608], [7.741, 3.559, 6.529], [5.068, 5.57, 7.888], [2.299, 7.861, 5.668], [6.284, 1.317, 8.349], [2.043, 0.367, 11.708], [1.325, 3.055, 9.906], [9.582, 6.549, 8.287], [2.397, 5.202, 14.577], [6.725, 10.215, 11.544], [8.574, 0.166, 7.62], [6.317, 9.008, 12.544], [7.752, 3.458, 8.185], [3.306, 8.304, 12.092], [6.809, 2.603, 9.219], [4.816, 4.456, 10.873], [7.279, 1.212, 11.866], [7.122, 0.737, 7.093], [2.515, 6.272, 5.99], [0.587, 4.054, 7.614], [2.234, 9.462, 12.481], [4.155, 3.487, 12.026], [3.71, 5.324, 10.058], [2.121, 0.061, 5.69], [1.067, 1.28, 6.025], [7.132, 6.147, 11.626], [4.037, 5.784, 5.514], [10.129, 0.573, 5.69], [1.218, 8.094, 9.42], [3.575, 5.255, 8.442], [0.416, 9.106, 7.115], [5.693, 5.436, 11.771], [7.108, 8.424, 6.694], [8.126, 5.448, 12.662], [5.492, 5.781, 6.327], [1.964, 9.177, 6.565], [7.027, 7.694, 12.006], [4.746, 8.691, 12.744], [1.657, 3.068, 8.33], [7.347, 8.009, 8.253], [0.864, 4.252, 10.894], [7.444, 6.014, 10.023], [6.373, 9.893, 6.534], [2.686, 6.912, 12.571], [1.903, 4.45, 12.1], [0.102, 6.987, 9.537], [0.985, 2.749, 5.316], [1.237, 5.369, 5.442], [7.591, 2.012, 10.495], [6.233, 7.219, 6.061], [6.572, 4.59, 6.001], [0.334, 4.105, 6.013], [6.946, 9.49, 13.967], [9.37, 6.604, 18.233], [2.221, 7.898, 22.597], [0.458, 2.965, 24.412], [3.97, 6.784, 22.884], [5.715, 5.378, 22.398], [9.858, 8.772, 19.688], [0.458, 0.741, 20.829], [7.474, 0.158, 24.349], [3.784, 9.552, 17.235], [3.966, 2.969, 24.41], [0.464, 0.156, 24.355], [3.964, 1.534, 22.886], [5.095, 8.173, 17.943], [0.47, 6.782, 22.89], [8.916, 3.165, 20.174], [7.462, 2.967, 24.408], [7.607, 1.538, 20.8], [0.473, 3.902, 16.446], [0.504, 6.521, 20.811], [0.506, 6.438, 16.268], [9.212, 4.117, 23.985], [9.922, -0.254, 14.492], [5.678, 0.705, 20.082], [2.208, 0.121, 22.4], [9.068, -0.01, 20.242], [2.498, 8.258, 16.424], [5.572, 7.99, 19.94], [2.212, 4.116, 23.986], [2.325, 0.095, 20.239], [5.714, 2.649, 22.59], [9.204, 6.979, 20.111], [3.962, 5.408, 24.352], [0.46, 1.531, 22.883], [3.976, 8.217, 24.412], [9.36, 5.221, 16.786], [9.17, 3.846, 18.257], [5.715, 4.118, 23.98], [7.469, 8.217, 24.41], [5.72, 7.901, 22.589], [5.904, 6.383, 16.958], [2.222, 9.315, 18.701], [9.213, 5.377, 22.405], [1.872, 5.109, 20.107], [9.38, 1.445, 18.936], [9.223, 9.37, 23.981], [9.223, 7.899, 22.597], [4.206, 5.546, 16.663], [3.059, 0.453, 15.786], [7.026, 9.708, 19.782], [0.474, 8.214, 24.418], [3.632, 4.098, 20.23], [2.196, 5.222, 16.584], [3.68, 2.62, 18.726], [7.465, 1.533, 22.879], [5.723, 9.366, 23.98], [7.591, 4.462, 20.548], [1.916, 6.367, 18.495], [5.717, 0.124, 22.398], [7.461, 5.41, 24.357], [7.47, 6.784, 22.885], [3.966, 0.158, 24.354], [2.211, 2.645, 22.6], [9.218, 0.124, 22.394], [2.206, 5.373, 22.402], [1.958, 1.463, 18.744], [3.779, 1.49, 20.718], [4.29, 6.632, 20.749], [10.107, 9.454, 16.925], [0.464, 5.406, 24.362], [2.221, 9.367, 23.986], [5.632, 2.824, 19.37], [9.212, 2.652, 22.592], [4.143, 2.184, 14.208], [5.898, 1.87, 12.567], [8.463, 1.389, 12.881], [4.533, 0.71, 18.326], [1.678, 2.138, 14.59], [6.967, 7.943, 15.912], [9.531, -0.075, 15.949], [5.454, 9.966, 15.903], [7.924, -0.187, 16.074], [3.296, 2.864, 16.438], [0.39, 2.614, 17.967], [4.364, 9.53, 20.369], [2.959, 1.878, 15.335], [5.604, 4.753, 20.353], [10.215, 1.756, 13.829], [0.372, 3.702, 20.21], [4.411, 2.144, 12.698], [0.826, 1.233, 12.213], [0.971, 7.965, 17.634], [0.18, 5.954, 13.18], [7.345, 7.175, 20.81], [6.075, 6.011, 18.872], [2.098, 3.938, 18.31], [6.765, 9.374, 15.513], [9.905, 1.402, 16.213], [7.47, 5.344, 16.281]]}, "run_times": ["melt and quench of 2 cells with the learned potential PET-MAD, 64 runs (170 atoms): 2,089 to 5,265 s each on 4 vCPUs (AMD EPYC, Intel Xeon).", "r²SCAN relaxation, 128 runs (170 atoms): 126 to 1,198 s each on 16 vCPUs (AMD EPYC, Intel Xeon).", "HSE06 single point, 4 runs (170 atoms): 763 to 935 s each on 16 vCPUs (Intel Xeon)."]}